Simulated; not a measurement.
{"material": "amorphous SiO₂/largely crystalline HfO₂ with an oxide layer of 75% Be and 25% Ti", "family": "dipole layers between amorphous silica and largely crystalline hafnia", "design": {"dopant": "Ti", "codopant": "Be", "share": 75}, "added_cations_1e14_per_cm2": {"Be": 5.44, "Ti": 1.81}, "method": "Learned potentials made this structure. NEP89 quenched the two films, and PET-MAD relaxed them, and then, with every mass set to 25 u, melted the middle of the stack at 5000 K, held it at 3200 K for 4.5 ps, cooled it to 1400 K in 9 ps and then to 100 K, and relaxed it. r²SCAN at 500 eV (PAW, Γ point, dipole correction) then relaxed it for up to 12 steps, towards 0.12 eV/Å. Atoms tagged 0 stayed where the potentials put them, and those tagged 2 moved as one body. The undoped stacks' and crystalline oxides' values were calculated beforehand in the DFT code, with the same PAW files. A threshold shift is the vacuum step of a blank, which is the same stack with a layer of HfO₂, less this stack's.", "check_against_measurements": "This method missed its check: for six elements, differences between mean shifts were 0.32 V off, where 0.25 was allowed and predicting no change gives 0.44. That supports a large change's direction, and not its size. The other quantities are unchecked. No measured shift was compared for Be. Measured with Ti alone, in other stacks: about +0.25 V for 1 nm of its oxide (Maeng et al., Applied Physics Letters 96, 082905, 2010).", "limits": "There is no silicon channel, gate metal or fixed charge, and the layer was put at the interface by hand. The potentials have no explicit long-range electrostatics. PET-MAD's energies favour large dipoles more than r²SCAN's do, so it probably exaggerates differences between layers. The slab's free faces can set its gap. The melt's height is fixed by an assumed volume for each oxide, which the added thickness mostly repeats.", "note": "This is one small glass. Its step scatters from glass to glass by 0.6 to 1.2 V, depending on the layer, so only the mean of many is a prediction. A state's shares are as the DFT code divides it among the atoms, and another division would give other shares.", "zero_of_the_shifts": "The blank only adds HfO₂ to HfO₂, which should shift nothing, yet its vacuum step lies 0.26 ± 0.05 V from that of the stack with no layer, for an unknown cause. So the zero of these shifts is unsure by about that much, and those from the blank were mostly more negative than the measured ones.", "threshold_shift_of_all_cells_V": {"mean": 0.125, "standard_error": 0.074, "cells": 128, "mean_from_the_stack_with_no_layer": 0.389}, "r2SCAN": {"vacuum_step_hafnia_less_silica_eV": -1.105, "slab_gap_eV": 3.005, "highest_filled_state_shares": {"O": 0.96, "Si": 0.0, "Hf": 0.04, "Be": 0.0, "Ti": 0.0}, "lowest_empty_state_shares": {"O": 0.22, "Si": 0.02, "Hf": 0.04, "Be": 0.0, "Ti": 0.73}, "threshold_shift_V": -0.066, "largest_force_left_eV_per_angstrom": 0.055, "dopants": {"Be": {"effective_coordination_number": 3.25, "oxygen_bond_angstrom": 1.581, "share_of_its_oxygens_on_Si": 0.33, "share_of_its_oxygens_on_Hf": 0.67}, "Ti": {"effective_coordination_number": 3.79, "oxygen_bond_angstrom": 1.855, "share_of_its_oxygens_on_Si": 0.56, "share_of_its_oxygens_on_Hf": 0.56}}, "Si_O_Si_bridges": 40, "oxygens_on_one_Si": 16, "O_O_bonds": 0}, "structure_from_the_learned_potentials": {"cell_angstrom": [10.5, 10.5, 28.0], "elements": "O O O O O Si Si O O O O O O O Si O O Si O O O Si Si Si Si O O Si O O O Si O Si O O O O O O O Si O O O Si O Si O O Si Si O O Si O Si O O Si Si O O O Si O Si O O Si O Si Hf Hf Hf Hf Hf O O O O Hf O O Hf O Hf Hf Hf O O O O Hf O Hf O O O O O O O O O O O O O O O Hf Hf O Hf O Hf O O O Hf O Hf O O O O Hf O Hf O Hf Hf Hf O O O O O O O O O Hf O O O Be Be O O O Be O Ti Ti O O O Be Be Be", "tags": "111011110011111000011110100010110000011011011000010000010010110001100001212121212122212122111222111222212211211212212212111122111111212212212211111111111111111111", "positions_angstrom": [[1.821, 9.204, 13.106], [2.451, 7.4, 10.324], [2.051, 4.911, 10.244], [6.349, 4.383, 5.838], [6.826, 8.992, 9.314], [1.885, 6.225, 11.245], [3.65, 2.088, 11.759], [5.479, 5.37, 11.496], [3.03, 7.819, 6.191], [0.044, 4.913, 8.569], [9.293, 8.666, 10.071], [4.631, 3.109, 12.559], [8.05, 0.444, 10.718], [6.857, 4.407, 13.475], [3.133, 9.733, 12.227], [4.617, 9.996, 6.359], [5.6, 1.878, 5.845], [1.66, 4.864, 8.625], [2.139, 3.711, 7.593], [0.332, 6.524, 11.694], [4.345, 8.678, 12.659], [5.31, 4.518, 12.901], [2.474, 8.762, 9.496], [7.954, 4.515, 6.103], [6.604, 5.025, 10.335], [3.749, 8.804, 8.54], [10.024, 2.492, 7.524], [2.183, 3.877, 5.972], [6.363, 3.456, 9.893], [4.959, 3.397, 7.918], [7.925, 1.881, 13.815], [9.402, 1.439, 10.568], [3.728, 3.622, 5.542], [8.817, 10.15, 6.239], [9.662, 0.844, 5.507], [1.021, 2.878, 5.377], [1.15, 9.013, 8.537], [3.963, 0.609, 12.396], [6.526, 6.293, 9.293], [2.187, 6.271, 8.03], [8.045, 4.991, 11.13], [4.232, 0.844, 15.709], [5.723, 0.973, 8.317], [7.218, 8.575, 11.82], [2.643, 9.845, 10.679], [6.803, 7.678, 8.39], [1.872, 5.429, 5.563], [10.202, 9.527, 9.021], [5.679, 7.827, 7.221], [10.463, 0.441, 9.828], [5.149, 3.364, 6.29], [10.038, 2.383, 5.896], [9.385, 9.998, 7.74], [8.171, 4.303, 7.718], [5.798, 0.552, 6.735], [4.16, 2.078, 10.187], [9.48, 3.697, 8.466], [8.848, 3.365, 5.356], [9.946, 1.972, 11.951], [4.233, 8.568, 7.025], [7.86, 9.344, 10.516], [9.079, 2.819, 9.753], [7.244, 10.468, 6.355], [8.555, 5.945, 5.586], [9.135, 7.288, 6.305], [2.103, 2.347, 11.982], [5.338, 2.406, 9.129], [8.223, 7.359, 7.664], [0.26, 7.228, 6.483], [1.817, 6.752, 6.518], [8.934, 8.699, 5.504], [6.903, 0.934, 14.582], [0.945, 1.341, 22.207], [3.997, 7.218, 14.203], [3.539, 3.091, 21.122], [0.164, 7.647, 18.499], [8.787, 6.591, 21.099], [0.361, 5.626, 17.966], [2.423, 4.84, 20.827], [4.97, 7.049, 16.141], [7.668, 4.842, 20.815], [2.251, 4.466, 18.216], [4.91, 3.095, 22.596], [7.352, 10.085, 22.632], [6.204, 1.339, 22.219], [6.249, 8.361, 18.084], [3.54, 6.593, 21.12], [9.532, 1.992, 15.041], [8.785, 10.091, 21.098], [2.096, 3.089, 22.644], [3.747, 5.993, 18.691], [1.228, 2.824, 18.711], [2.492, 6.566, 12.764], [6.204, 4.841, 22.216], [10.154, 3.091, 22.574], [0.949, 4.838, 22.209], [7.893, 0.64, 15.906], [6.473, 5.172, 18.23], [8.509, 5.667, 16.501], [4.949, 1.347, 20.637], [4.95, 8.341, 20.636], [7.353, 6.591, 22.63], [2.095, 6.591, 22.636], [2.832, 8.301, 15.576], [7.669, 8.34, 20.812], [10.196, 1.344, 20.618], [6.409, 1.062, 18.222], [8.75, 2.962, 19.033], [10.197, 8.345, 20.619], [4.487, 5.336, 13.999], [7.736, 8.402, 15.899], [6.206, 8.338, 22.214], [6.715, 6.801, 16.994], [7.352, 3.092, 22.632], [0.948, 8.342, 22.207], [2.023, 8.059, 18.168], [3.538, 10.094, 21.119], [4.908, 10.094, 22.591], [3.74, 1.888, 16.82], [2.094, 10.092, 22.64], [1.223, 10.056, 15.1], [8.756, 6.71, 19.001], [4.531, 1.337, 18.538], [3.701, 10.065, 18.908], [10.155, 6.592, 22.574], [4.909, 6.593, 22.596], [9.685, 3.183, 16.751], [3.84, 8.398, 17.459], [0.633, 6.434, 14.679], [0.059, 4.977, 15.884], [6.212, 7.606, 13.801], [8.556, 4.833, 18.335], [8.786, 3.092, 21.099], [10.194, 1.708, 18.331], [2.421, 1.343, 20.824], [10.197, 4.839, 20.621], [8.949, 10.328, 18.792], [2.424, 8.345, 20.826], [4.947, 4.846, 20.636], [0.161, 0.73, 16.508], [10.153, 10.097, 22.573], [7.668, 1.34, 20.821], [4.859, 10.021, 16.486], [7.378, 10.028, 17.618], [9.751, 3.937, 14.228], [2.965, 0.402, 14.859], [10.116, 8.838, 14.324], [5.923, 8.955, 12.8], [0.815, 1.848, 12.577], [3.94, 3.36, 18.977], [5.468, 1.56, 14.92], [1.897, 4.389, 16.315], [9.311, 8.423, 15.598], [8.659, 6.554, 13.275], [0.577, 7.476, 13.281], [8.506, 4.785, 12.906], [10.122, 8.43, 16.856], [0.547, 1.168, 14.025], [6.584, 9.972, 13.918], [7.46, 7.369, 12.819], [4.954, 4.953, 19.031], [6.822, 8.689, 14.726]]}, "structure_after_r2SCAN": {"cell_angstrom": [10.5, 10.5, 28.0], "elements": "O O O O O Si Si O O O O O O O Si O O Si O O O Si Si Si Si O O Si O O O Si O Si O O O O O O O Si O O O Si O Si O O Si Si O O Si O Si O O Si Si O O O Si O Si O O Si O Si Hf Hf Hf Hf Hf O O O O Hf O O Hf O Hf Hf Hf O O O O Hf O Hf O O O O O O O O O O O O O O O Hf Hf O Hf O Hf O O O Hf O Hf O O O O Hf O Hf O Hf Hf Hf O O O O O O O O O Hf O O O Be Be O O O Be O Ti Ti O O O Be Be Be", "tags": "111011110011111000011110100010110000011011011000010000010010110001100001212121212122212122111222111222212211211212212212111122111111212212212211111111111111111111", "positions_angstrom": [[1.894, 9.133, 13.043], [2.472, 7.396, 10.306], [2.093, 4.877, 10.222], [6.349, 4.383, 5.838], [6.847, 9.009, 9.29], [1.93, 6.193, 11.204], [3.715, 2.06, 11.741], [5.529, 5.345, 11.489], [3.03, 7.819, 6.191], [0.044, 4.913, 8.569], [9.315, 8.646, 10.062], [4.72, 3.056, 12.534], [8.078, 0.424, 10.741], [6.945, 4.349, 13.424], [3.195, 9.698, 12.178], [4.617, 9.996, 6.359], [5.6, 1.878, 5.845], [1.66, 4.864, 8.625], [2.139, 3.711, 7.593], [0.372, 6.485, 11.637], [4.4, 8.631, 12.575], [5.391, 4.465, 12.878], [2.471, 8.761, 9.485], [7.954, 4.515, 6.103], [6.636, 5.018, 10.31], [3.749, 8.804, 8.54], [10.024, 2.492, 7.524], [2.183, 3.877, 5.972], [6.391, 3.449, 9.873], [4.959, 3.397, 7.918], [8.008, 1.84, 13.693], [9.414, 1.438, 10.56], [3.728, 3.622, 5.542], [8.817, 10.15, 6.239], [9.662, 0.844, 5.507], [1.021, 2.878, 5.377], [1.15, 9.013, 8.537], [4.033, 0.57, 12.342], [6.522, 6.3, 9.289], [2.187, 6.271, 8.03], [8.092, 4.992, 11.07], [4.346, 0.74, 15.577], [5.723, 0.973, 8.317], [7.254, 8.509, 11.762], [2.65, 9.852, 10.654], [6.803, 7.678, 8.39], [1.872, 5.429, 5.563], [10.202, 9.527, 9.021], [5.679, 7.827, 7.221], [10.472, 0.44, 9.821], [5.149, 3.364, 6.29], [10.038, 2.383, 5.896], [9.385, 9.998, 7.74], [8.171, 4.303, 7.718], [5.798, 0.552, 6.735], [4.186, 2.072, 10.168], [9.48, 3.697, 8.466], [8.848, 3.365, 5.356], [10.014, 2.012, 11.903], [4.233, 8.568, 7.025], [7.886, 9.328, 10.497], [9.061, 2.801, 9.734], [7.244, 10.468, 6.355], [8.555, 5.945, 5.586], [9.135, 7.288, 6.305], [2.177, 2.341, 11.972], [5.359, 2.407, 9.118], [8.223, 7.359, 7.664], [0.26, 7.228, 6.483], [1.817, 6.752, 6.518], [8.934, 8.699, 5.504], [7.001, 0.883, 14.461], [1.129, 1.267, 22.054], [4.058, 7.156, 14.123], [3.723, 3.017, 20.969], [0.276, 7.612, 18.328], [8.972, 6.517, 20.946], [0.539, 5.592, 17.812], [2.607, 4.766, 20.674], [5.066, 6.981, 16.044], [7.852, 4.768, 20.661], [2.395, 4.43, 18.062], [5.094, 3.021, 22.442], [7.536, 10.011, 22.479], [6.388, 1.266, 22.065], [6.405, 8.28, 17.96], [3.724, 6.519, 20.966], [9.629, 1.934, 14.895], [8.97, 10.017, 20.945], [2.281, 3.015, 22.49], [3.901, 5.958, 18.558], [1.401, 2.776, 18.552], [2.556, 6.496, 12.705], [6.389, 4.767, 22.062], [10.338, 3.017, 22.421], [1.133, 4.764, 22.056], [8.014, 0.571, 15.764], [6.582, 5.082, 18.088], [8.622, 5.593, 16.377], [5.134, 1.273, 20.484], [5.134, 8.267, 20.482], [7.537, 6.517, 22.477], [2.279, 6.517, 22.483], [2.91, 8.234, 15.491], [7.853, 8.266, 20.658], [10.381, 1.27, 20.464], [6.556, 0.962, 18.056], [8.914, 2.887, 18.887], [10.381, 8.271, 20.466], [4.56, 5.272, 13.976], [7.839, 8.334, 15.767], [6.39, 8.264, 22.061], [6.825, 6.717, 16.864], [7.537, 3.018, 22.479], [1.133, 8.268, 22.054], [2.137, 8.018, 18.065], [3.722, 10.02, 20.965], [5.093, 10.02, 22.437], [3.857, 1.768, 16.705], [2.278, 10.018, 22.486], [1.308, 9.966, 15.034], [8.908, 6.628, 18.847], [4.698, 1.289, 18.405], [3.878, 10.0, 18.749], [10.34, 6.518, 22.42], [5.093, 6.519, 22.442], [9.818, 3.11, 16.614], [3.967, 8.317, 17.362], [0.677, 6.424, 14.614], [0.19, 4.897, 15.771], [6.25, 7.562, 13.734], [8.643, 4.749, 18.2], [8.97, 3.018, 20.946], [10.367, 1.655, 18.193], [2.605, 1.269, 20.671], [10.381, 4.765, 20.468], [9.112, 10.232, 18.65], [2.608, 8.271, 20.673], [5.131, 4.772, 20.483], [0.285, 0.674, 16.392], [10.337, 10.023, 22.419], [7.852, 1.266, 20.668], [5.009, 9.894, 16.281], [7.543, 9.932, 17.474], [9.864, 3.887, 14.108], [3.044, 0.322, 14.766], [10.159, 8.809, 14.165], [5.97, 8.897, 12.727], [0.883, 1.819, 12.517], [4.125, 3.326, 18.81], [5.569, 1.506, 14.812], [2.04, 4.329, 16.162], [9.396, 8.358, 15.443], [8.692, 6.504, 13.23], [0.635, 7.45, 13.206], [8.587, 4.746, 12.836], [10.272, 8.416, 16.666], [0.63, 1.067, 13.909], [6.66, 9.921, 13.811], [7.492, 7.303, 12.76], [5.082, 4.856, 18.878], [6.846, 8.657, 14.664]]}, "run_times": ["melt and quench of 2 cells with the learned potential PET-MAD, 64 runs (162 atoms): 3,351 to 7,059 s each on 4 vCPUs (AMD EPYC).", "r²SCAN relaxation, 128 runs (162 atoms): 124 to 1,234 s each on 16 vCPUs (AMD EPYC, Intel Xeon).", "HSE06 single point, 4 runs (162 atoms): 381 to 1,154 s each on 16 vCPUs (AMD EPYC, Intel Xeon)."]}